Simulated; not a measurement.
{"formula": "Ba(AsF6)F", "space_group": "P-1", "property": "point defect", "of": {"defect": "S on F's site", "site": ["F", "2i", 0.1305, 0.1816, 0.5783]}, "method": {"name": "r²SCAN supercell at one k-point, searched from several starting structures in PBEsol, corrected for its size, and set against HSE06's band edges", "program": "VASP 6.6.1, with our DFT code for the band edges and the permittivity, and pydefect 0.10.1 for the correction", "known_error": "Twenty-four acceptors' levels were 0.26 eV from measured ones on average, and mostly too deep; formation energies were 0.5 eV off for Schottky and Frenkel pairs, nearly all in halides, and a like calculation of neutral oxygen vacancies was 0.8 eV off."}, "notes": ["Only the nearest neighbours are listed, so longer bonds may be left out.", "The remaining notes are on the crystal's structure and ground state.", "The gap of a halide in r²SCAN is typically 25 to 35% too narrow, by our tests."], "caution": "Some of these results are doubtful; see the notes after them.", "structure": {"cell": {"a": 4.75, "b": 7.469, "c": 7.633, "alpha": 106.83, "beta": 102.17, "gamma": 90.23}, "sites": [["Ba", "2i", 0.1691, 0.3368, 0.2783], ["As", "2i", 0.3543, 0.1872, 0.7902], ["F", "2i", 0.0882, 0.0642, 0.846], ["F", "2i", 0.1305, 0.1816, 0.5783], ["F", "2i", 0.212, 0.3956, 0.9007], ["F", "2i", 0.2851, 0.5809, 0.5994], ["F", "2i", 0.3776, 0.6884, 0.2565], ["F", "2i", 0.4258, 0.7995, 0.9905], ["F", "2i", 0.4899, 0.977, 0.6895]], "relaxed_in": "r²SCAN", "starting_structure": "a guess, made by putting other elements into another crystal's structure, and relaxing or resizing it with learned potentials"}, "values": {"stable_charges": null, "transition_levels": null, "formation_energy_with_fermi_level_at_valence_band_top_eV": null, "formation_energy_with_fermi_level_in_mid_gap_eV": null}, "ground_state": {"method": "r²SCAN", "program": "our DFT code", "energy_above_hull_meV_per_atom": 0, "magnetic_order": "none"}, "notes_on_the_results": {"notes": ["Charges from +3 to −1 were calculated, in a supercell of 90 atoms whose images lie 10.9 Å apart. There, at one mean-value k-point, away from Γ, VASP relaxed 19 defect structures with PBEsol, and then, with r²SCAN, the best at each charge that the defect held. A relaxation stops, often at its first step in the second functional, once it is predicted to gain under 4 meV more in the first or 8 meV in the second, and that gain is counted. One that runs out of steps may have up to 50 meV left. The size correction (after Kumagai and Oba) uses a static permittivity of 6.8 to 8.1 by axis. Of three sites it is on the one that is lowest at a charge of −1, by 0.12 and 2.72 eV in PBEsol. Its other charges were started only there, and on another site its levels may differ. Of the seven sites that F has, only three were calculated.", "The band edges are HSE06's, by our DFT code, 6.4 eV apart. Aligned by the mean electrostatic potential, HSE06's valence-band top lies 0.99 eV below r²SCAN's, and its conduction-band bottom 0.62 eV above r²SCAN's, whose gap is 4.77 eV with the supercell's settings. Unless it is said below, a deep level stays put while those edges move, so its depth changes by that edge's shift.", "The defect's levels aren't settled, since at a charge of +3 a run didn't finish or didn't settle.", "The study goes on without counting those runs of the defect, so none of the numbers below is settled. As the Fermi level rises through the gap, the defect's charge goes from +3 to +1, then 0, then −1. (+3/+1) lies 1.33 eV above the valence-band top and 5.06 eV below the conduction-band bottom. It takes more than one electron at once, but there the charge +2 lies 0.06 eV higher, so near that a negative U isn't shown. (+1/0) lies 3.05 eV above the valence-band top and 3.34 eV below the conduction-band bottom. (0/−1) lies 3.68 eV above the valence-band top and 2.71 eV below the conduction-band bottom. A missing state could only deepen the acceptor level.", "At a charge of −1, it has 1 As at 2.09 Å, where F had 1 As at 1.73 Å, and lies 0.4 Å off the site. At a charge of 0, with one unpaired electron and 79% of the atoms' spin on one S, it has 1 As at 2.19 Å, 1 F at 2.62 Å and 1 Ba at 3.13 Å, where F had 1 As at 1.73 Å and 1 Ba at 2.89 Å, and lies 0.5 Å off the site. At a charge of +1, it has 1 F at 1.70 Å, where F had 1 As at 1.73 Å (of which 1 As is now 2.25 Å away), and lies 0.5 Å off the site, and one F atom has moved 1.1 Å towards the defect's site. At a charge of +3, it has 2 F at 1.55 to 1.67 Å, where F had 1 As at 1.73 Å (of which 1 As is now 2.48 Å away), and lies 0.6 Å off the site, and one F atom has moved 1.9 Å towards the defect's site.", "Formation energy, not settled: 2.24 eV with the Fermi level in mid-gap (−3.46 eV at the valence-band top and −0.47 eV at the conduction-band bottom), under the conditions of growth that favour the defect most, with chemical potentials, counted from the elements at 0 K, of 0.00 eV for S and −2.73 eV for F, in equilibrium with elemental S and solid BaAsF₅ (structure by analogy). Where the energy is below zero, the defect would form until it had moved the Fermi level.", "At a charge of −1 the defect can capture a hole from the valence-band top, which frees 3.68 eV. Its luminescence isn't settled, since its levels aren't, so these numbers are only for information. The atoms then move, by 4.6 amu^½ Å in mass-weighted distance, and give 1.48 eV to phonons, so the emission peaks at 2.20 eV. Of that relaxation, 0.58 eV is the correction for the cell's size, mostly for the ions' polarisation beyond it. The motion and its forces are only those within the cell. By the forces that set off that motion, the phonons' mean energy is 46 meV, and so the Huang–Rhys factor is 32. That makes the band 0.61 eV wide at half its height in the cold, and 0.73 eV at 300 K. The two states' parabolas cross 0.82 eV up, which is the classical barrier to capture without light. Any error in HSE06's gap passes into these energies.", "At a charge of +3 at least one starting structure didn't settle, or rearranged the whole cell, and is left out."]}, "run_times": {"this_property": ["Our DFT code, r²SCAN single point (18 atoms, 45 k-points): 18 s on 4 vCPUs (AMD EPYC).", "Our DFT code, HSE06 single point with band energies (18 atoms, 24 k-points, bands at 3 k-points): 83 s on 16 vCPUs (AMD EPYC).", "Our DFT code, r²SCAN single point with band energies (18 atoms, 72 k-points, bands at 4 k-points): 8 s on 16 vCPUs (AMD EPYC).", "Our DFT code, r²SCAN DFPT Γ-point phonons, permittivity and Born charges with their ground state (18 atoms, 45 k-points, further k-points of its own for the field's response): 59 s on 16 vCPUs (AMD EPYC).", "pydefect, finite-size charge corrections, 18 runs: 2 to 4 s each on 4 vCPUs (AMD EPYC), summing to 54 s.", "Its runs, timed or not, include those on the perfect crystal, and any on an element, but not those behind its hull of competing phases."]}}